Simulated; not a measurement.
{"property": "binding energies and charge levels of a defect pair", "host": "rock-salt MgO", "formula": "MgO", "space_group": "Fm-3m", "defect": "Sc on a site of Mg next to an interstitial H", "symbol": "Sc_Mg–H_i", "method": "The defects' values and the gaps are calculated by DFT, and not measured. The main ones are the hybrid HSE06's, with PBE0's and r²SCAN's beside them where those were obtained. The program is the DFT code, a plane-wave PAW code, at 420 eV, with one mean-value k-point in each supercell. In every functional the cell is held at r²SCAN's lattice, and the host's sites and the distances between them are r²SCAN's. At each charge r²SCAN relaxed many starts in the small cell (sites, bonds made or broken, spins and random moves), and the best of those in the main cell. HSE06 then relaxed the best few at the charges that might be stable, with further starts where a carrier might settle on one atom. PBE0, whose gap is wider, relaxed HSE06's lowest states again. Charged cells have Kumagai and Oba's correction (Phys. Rev. B 89, 195205), by our own code, with the static permittivity. Band edges are the perfect crystal's in the same functional, a hybrid's from a coarse mesh plus r²SCAN's change to a fine one, and they aren't shifted to the measured gap. As a check of the size, r²SCAN's lowest structures were relaxed again in the large cell. There is no spin–orbit coupling, dispersion term or vibrational energy. Each run's spin is collinear and fixed. Open shells with no net spin were tried only on dangling bonds in a covalent crystal, or where some moments had turned over by themselves. Holes on separate anions were mostly tried only with parallel spins, so their net spin is undecided.", "known_error": "Against 60 measured levels of pairs, most of them in Si and none a deep one in an oxide, this method's HSE06 missed by 0.09 eV on average and by at most 0.42, so close levels or spins may be in the wrong order, and 14 of the 60 came out metastable or at or beyond a band's edge. Against 18 measured binding energies HSE06 missed by 0.21 eV on average and by at most 0.74, nearly always binding too strongly. Other functionals' values weren't checked against measurements. Levels in wide-gap oxides and nitrides are probably less sure, since they move with the share of exact exchange. The large cell moved about 95% of r²SCAN's levels and bindings by 0.09 eV or less, though it tends to move a layered host's further. Searching 61 defects again, with three times the random moves, found a lower state in HSE06 for 5 of them, by 0.2 to 0.5 eV, and at 7 of 183 stable charges.", "definitions": "The two parts are nearest neighbours of their kinds of site, and an interstitial lies beside its partner or on an atom beside it. A binding energy is the separate parts' energy less the pair's, so it's positive where they attract. At a fixed charge the parts share it in the cheapest way that their counted states allow, which may leave a hole (h⁺) or an electron (e⁻) to the crystal. At a given Fermi level each has its own stable charge, and electrons come and go at that level. A neutral defect is the lowest of its neutral state and its charged ones with their carriers given to the crystal, at the band's edge or self-trapped. Each charge has the lowest sites, shape and spin that were found for it, so a level may join states on unlike sites. Levels are thermodynamic. Stable charges, structures and unlabelled values are HSE06's. A level at or just beyond an edge is of a localised state, and may lie inside the real gap, above all where HSE06's is too narrow. Another functional's values are for the same charges, from its own valence band, and may lie outside its own gap. They're left out where no such state was obtained in it, or its lowest isn't counted. A state isn't counted if a carrier has over 30% of its weight spread on the far half of the atoms, so shallow, hydrogen-like levels are missing, and such a donor or acceptor shows as charged across the gap. Nor is one in which the host breaks down at an extreme charge, by joining its anions with more holes than the parts bring or by further atoms leaving their sites, though most that have a milder charge's shape do count, as do most pairs with v_O at +2. Such states weren't searched in full. A state's energy is its cell's less the perfect cell's, with its electrons exchanged at the valence band's top and no reservoir for its atoms. Its nearest atoms are in Å from its middle. An atom's moment is the spin in its share of the cell, which can be a neighbour's dangling bond's. A small v is a vacancy.", "notes_with_values_in_HSE06_unless_they_name_another_method": [], "band_gap_eV": {"HSE06": 6.54, "PBE0": 7.28, "r2SCAN": 5.68}, "binding_energies": {"at_fixed_charge": [{"reaction": "Sc_Mg(+1) + H_i(+1) → Sc_Mg–H_i(+2)", "binding_eV": {"HSE06": -0.35, "PBE0": -0.35, "r2SCAN": -0.36, "r2SCAN_in_the_large_cell": -0.36}}, {"reaction": "Sc_Mg(+1) + H_i(-1) → Sc_Mg–H_i(0)", "binding_eV": {"HSE06": 1.31, "PBE0": 1.31, "r2SCAN": 1.39, "r2SCAN_in_the_large_cell": 1.38}}], "by_fermi_level_in_HSE06": [{"fermi_level": "the valence band's top", "reaction": "Sc_Mg(+1) + H_i(+1) → Sc_Mg–H_i(+2)", "binding_eV": {"HSE06": -0.35}}, {"fermi_level": "mid-gap", "reaction": "Sc_Mg(+1) + H_i(+1) → Sc_Mg–H_i(+2)", "binding_eV": {"HSE06": -0.35}}, {"fermi_level": "the conduction band's bottom", "reaction": "Sc_Mg(0) + H_i(-1) → Sc_Mg–H_i(0) + e⁻", "binding_eV": {"HSE06": 1.04}}], "between_neutral_defects_in_HSE06": {"binding_eV": {"HSE06": 3.41}, "with_their_carriers_in_the_crystal": []}}, "stable_charges_in_HSE06": [2, 0], "charge_transition_levels": [{"transition": "(+2/0)", "above_valence_band_eV": {"HSE06": 4.02, "PBE0": 4.4, "r2SCAN": 3.15, "r2SCAN_in_the_large_cell": 3.16}, "below_conduction_band_in_HSE06_eV": 2.52}], "levels_of_metastable_charges_between": [{"transition": "(+2/+1)", "above_valence_band_eV": {"HSE06": 5.0, "r2SCAN": 3.98}, "below_conduction_band_in_HSE06_eV": 1.54}, {"transition": "(+1/0)", "above_valence_band_eV": {"HSE06": 3.03, "r2SCAN": 2.33}, "below_conduction_band_in_HSE06_eV": 3.51}], "levels_at_or_just_beyond_an_edge_in_HSE06": [{"transition": "(0/-1)", "above_valence_band_eV": {"HSE06": 6.84, "r2SCAN": 6.12}, "below_conduction_band_in_HSE06_eV": -0.3}], "parts_alone": {"Sc_Mg": {"stable_charges_in_HSE06": [1, 0], "charge_transition_levels": [{"transition": "(+1/0)", "above_valence_band_eV": {"HSE06": 6.27, "PBE0": 6.65, "r2SCAN": 5.56, "r2SCAN_in_the_large_cell": 5.56}, "below_conduction_band_in_HSE06_eV": 0.27}]}, "H_i": {"stable_charges_in_HSE06": [1, -1], "charge_transition_levels": [{"transition": "(+1/-1)", "above_valence_band_eV": {"HSE06": 4.84, "PBE0": 5.23, "r2SCAN": 4.03, "r2SCAN_in_the_large_cell": 4.02}, "below_conduction_band_in_HSE06_eV": 1.7}], "levels_of_metastable_charges_between": [{"transition": "(+1/0)", "above_valence_band_eV": {"HSE06": 5.52, "r2SCAN": 4.54}, "below_conduction_band_in_HSE06_eV": 1.02}, {"transition": "(0/-1)", "above_valence_band_eV": {"HSE06": 4.17, "r2SCAN": 3.51}, "below_conduction_band_in_HSE06_eV": 2.37}]}}, "states": [{"method": "HSE06", "charge": 2, "stable_for_fermi_levels_eV": [0.0, 4.02], "net_spin_μB": 0, "structure": "One H lies between the sites, with 1 O at 0.96 Å. One Sc lies on a 6-fold site of Mg, with 6 O at 2.09 to 2.10 Å and 1 H at 2.66 Å. Those two atoms are 2.66 Å apart.", "energy_eV": {"HSE06": -233.921}, "of_which_Kumagai_Oba_correction_eV": 0.89, "nearest_atoms": ["H -0.77 0.77 -0.77", "Sc 0.77 -0.77 0.77", "O -1.33 1.33 -1.32", "Mg 0.96 1.42 -1.41", "Mg -1.42 -0.96 -1.41", "Mg -1.42 1.42 0.96", "O 2.86 -0.76 0.77", "O 0.76 -2.86 0.77", "O 0.76 -0.76 2.86", "O 0.72 -0.72 -1.32", "O -1.33 -0.72 0.73", "O 0.72 1.33 0.73", "Mg -1.32 1.32 -3.50", "Mg -3.50 1.32 -1.32", "Mg -1.32 3.51 -1.32"], "next_state_found": {"method": "HSE06", "higher_by_eV": {"HSE06": 0.27}, "net_spin_μB": 0, "structure": "One H lies between the sites, with 1 O at 0.97 Å. One Sc lies on a 6-fold site of Mg, with 6 O at 2.01 to 2.21 Å. Those two atoms are 2.87 Å apart."}}, {"method": "HSE06", "charge": 1, "stable_for_fermi_levels_eV": null, "net_spin_μB": 1, "structure": "One H lies between the sites, with 4 O at 1.74 to 1.98 Å, 3 Mg at 1.88 Å and 1 Sc at 1.93 Å. One Sc lies on a 6-fold site of Mg, with 1 H at 1.93 Å and 6 O at 2.11 to 2.13 Å. Those two atoms are 1.93 Å apart. Its largest moments, in μB, are 0.45 on H, 0.17 on O, 0.10 on O, 0.10 on O and 0.10 on O.", "energy_eV": {"HSE06": -228.922}, "of_which_Kumagai_Oba_correction_eV": 0.275}, {"method": "HSE06", "charge": 0, "stable_for_fermi_levels_eV": [4.02, 6.54], "net_spin_μB": 0, "structure": "One H lies between the sites, with 1 Sc at 1.72 Å, 3 Mg at 1.82 Å and 4 O at 2.02 to 2.06 Å. One Sc lies on a 6-fold site of Mg, with 1 H at 1.72 Å and 6 O at 2.16 to 2.18 Å. Those two atoms are 1.72 Å apart.", "energy_eV": {"HSE06": -225.888}, "of_which_Kumagai_Oba_correction_eV": 0, "nearest_atoms": ["H 0.50 -0.50 -0.50", "Sc -0.50 0.50 0.50", "Mg 1.56 0.54 -1.55", "Mg 1.55 -1.56 0.55", "Mg -0.54 -1.56 -1.55", "O 1.66 -1.66 -1.66", "O -0.72 0.72 -1.64", "O 1.64 0.72 0.72", "O -0.71 -1.64 0.72", "O -0.57 2.67 0.56", "O -0.57 0.56 2.67", "O -2.68 0.56 0.56"]}, {"method": "HSE06", "charge": -1, "stable_for_fermi_levels_eV": null, "net_spin_μB": 1, "structure": "One H lies between the sites, with 3 Mg at 1.75 to 1.80 Å, 1 Sc at 1.77 Å and 1 O at 2.04 Å. One Sc lies on a 6-fold site of Mg, with 1 H at 1.77 Å, 6 O at 2.21 to 2.26 Å and 1 Mg at 2.86 Å. Those two atoms are 1.77 Å apart. Its largest moments, in μB, are 0.69 on Sc.", "energy_eV": {"HSE06": -219.047}, "of_which_Kumagai_Oba_correction_eV": 0.097}], "search": {"charges_tried": [-2, -1, 0, 1, 2], "r2SCAN_relaxations_in_the_small_cell": 217, "r2SCAN_relaxations_in_the_main_cell": 22, "HSE06_relaxations": 6}, "host_crystal": {"lattice": "relaxed in r²SCAN", "primitive_cell_Å": ["2.1022 -2.1022 0.0000", "-2.1022 0.0000 -2.1022", "2.1022 2.1022 0.0000"], "atoms_Å": ["Mg 0.0000 0.0000 0.0000", "O 2.1022 0.0000 0.0000"], "static_permittivity_in_r2SCAN_xx_yy_zz": [9.8, 9.8, 9.8], "supercells": {"small": {"atoms": 78, "nearest_image_Å": 9.9}, "main": {"atoms": 160, "nearest_image_Å": 12.6, "matrix": [[1, 4, 5], [-1, -2, 3], [3, -2, -1]], "k_point": [0.23, -0.23, -0.25]}, "large": {"atoms": 350, "nearest_image_Å": 16}}}, "run_times": ["search of many r²SCAN relaxations, four at a time, in the small cell, 9 runs (78 to 79 atoms): 446 to 1,111 s each on 16 vCPUs (AMD EPYC).", "r²SCAN relaxation, in the main cell, 23 runs: 42 to 305 s each on 8 vCPUs (AMD EPYC, Intel Xeon).", "HSE06 band edges, in the primitive cell (2 atoms): 10 s on 32 vCPUs (AMD EPYC).", "r²SCAN band edges, in the primitive cell, 2 runs (2 atoms): 6 to 21 s each on 32 vCPUs (AMD EPYC).", "HSE06 relaxation, in the main cell, 7 runs: 5 to 14 s each on one H100.", "r²SCAN relaxation, in the large cell, 3 runs: 5 to 6 s each on one H100.", "PBE0 relaxation, in the main cell, 3 runs: 5 to 6 s each on one H100.", "PBE0 band edges, in the primitive cell (2 atoms): 7 s on 32 vCPUs (AMD EPYC)."]}